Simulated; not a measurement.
{"material": "amorphous Ta₅₆Au₃₅Ti₉", "nominal_atomic_percent": {"Au": 35.0, "Ta": 56.0, "Ti": 9.0}, "how_its_cells_were_made": "The learned potential PET-MAD-S 1.6 cooled 6 melts of about 100 atoms (starting temperature 2600 to 2800 K) at 21 to 180 K/ps, with its pressure corrected to DFT's, to 45% of their starting temperature, and then to 300 K in a few ps. VASP, in r²SCAN at one k-point, without spin, then relaxed each glass's atoms and volume at 0 K. So fast a quench leaves more disorder than a real glass has, and the composition may really crystallise or unmix.", "cell": "Number 5 of 6. One cell's values scatter about the glass's.", "atoms_in_the_cell": {"Au": 35, "Ta": 55, "Ti": 9}, "structure": {"method": "A learned potential's quench, relaxed in r²SCAN by VASP.", "cubic_cell_side_angstrom": 12.163, "positions_angstrom": {"Au": [[10.93, 6.84, 1.5], [8.42, 4.56, 8.81], [0.09, 4.65, 12.06], [4.08, 3.47, 0.6], [8.52, 3.14, 3.51], [8.23, 6.96, 1.16], [0.88, 0.63, 5.92], [10.37, 0.46, 6.67], [5.59, 7.92, 3.6], [8.44, 2.48, 6.86], [11.93, 10.05, 10.52], [10.76, 1.35, 3.58], [3.03, 0.01, 4.25], [7.14, 2.04, 9.35], [8.51, 1.51, 0.35], [1.74, 9.68, 8.42], [0.24, 1.76, 10.67], [5.92, 1.03, 6.58], [5.78, 5.79, 0.53], [5.12, 1.26, 11.32], [5.69, 11.75, 9.1], [2.66, 3.35, 10.49], [1.01, 2.84, 4.12], [11.48, 10.84, 3.89], [7.2, 3.75, 11.46], [1.39, 2.36, 0.98], [7.53, 6.62, 10.58], [8.19, 0.55, 4.88], [9.75, 0.55, 9.95], [4.93, 10.54, 5.7], [11.13, 0.58, 0.72], [5.84, 3.35, 4.66], [9.25, 4.4, 0.99], [1.47, 11.6, 0.04], [2.05, 9.76, 5.06]], "Ta": [[4.56, 5.24, 2.8], [3.74, 0.48, 1.38], [9.78, 8.3, 11.16], [1.17, 7.0, 6.62], [2.81, 5.95, 11.66], [2.06, 4.79, 2.21], [4.41, 9.51, 8.97], [7.18, 10.21, 3.74], [12.15, 12.0, 8.61], [7.14, 5.46, 3.15], [10.73, 5.49, 7.24], [1.32, 7.31, 1.57], [0.84, 3.94, 6.61], [5.91, 3.86, 7.44], [6.92, 9.44, 7.2], [3.56, 2.52, 3.16], [6.99, 9.29, 0.99], [5.7, 0.67, 3.71], [2.02, 9.9, 2.16], [0.32, 7.27, 11.19], [6.57, 11.93, 1.13], [4.63, 10.37, 2.76], [8.08, 5.09, 5.95], [3.82, 8.17, 6.57], [5.44, 6.05, 5.56], [1.66, 2.01, 8.33], [2.4, 9.03, 11.33], [6.36, 2.58, 1.79], [7.26, 9.5, 10.09], [5.04, 7.76, 10.93], [4.34, 1.98, 8.71], [0.72, 5.07, 9.21], [4.0, 7.95, 1.36], [9.82, 10.04, 8.53], [8.71, 7.49, 8.28], [11.5, 9.76, 1.09], [9.14, 10.81, 11.85], [10.47, 7.82, 5.99], [2.98, 4.84, 5.05], [0.2, 5.63, 4.37], [5.8, 6.93, 8.22], [4.59, 10.45, 11.88], [10.59, 3.41, 5.34], [9.39, 8.84, 2.91], [7.83, 7.71, 5.21], [5.0, 4.85, 10.06], [9.7, 5.85, 3.84], [11.94, 10.09, 6.59], [2.69, 7.35, 3.94], [10.91, 2.96, 8.31], [3.37, 2.29, 6.07], [2.8, 7.17, 9.17], [11.57, 7.82, 8.72], [9.08, 11.69, 2.4], [3.34, 4.82, 7.84]], "Ti": [[9.21, 10.3, 5.61], [0.95, 0.42, 2.67], [8.08, 11.99, 7.96], [2.77, 12.1, 9.99], [12.07, 8.34, 3.87], [11.33, 3.7, 2.35], [10.29, 5.72, 10.34], [3.08, 11.81, 7.22], [10.07, 3.07, 10.92]]}}, "density": {"method": "The volume that VASP's r²SCAN gave after the learned potential's quench.", "known_error": "Against 31 measured amorphous metals it was 3% high on average, and its root-mean-square error in a change was 9%.", "g_per_cm3": 15.9}, "resistivity": {"method": "Calculated by the Kubo–Greenwood formula, in r²SCAN without spin, by our plane-wave PAW DFT code, at 500 eV on a shifted 3×3×3 mesh. The formula's delta function is broadened to a half-width of 0.1 eV at 1/e of its height. The conductivity is averaged over the axes. The structure is VASP's relaxed one, with no thermal motion, so the temperature enters only by the Fermi function. Spin–orbit coupling, localisation beyond the cell, and a real sample's impurities, voids and surfaces are left out.", "known_error": "It narrowly missed our bar on 93 measured amorphous metals with under 40% of Mn, Fe and Co. It was about 10% low on average, and the root-mean-square error of the logarithm was 26% (32% among films), against 53% for one constant. By a split made afterwards, the 71 that are based on transition metals give 21% against 28%, with 83% of clearly different pairs in the right order, where our bar is 85%. All ten that measure over 300 µΩ cm came out at 0.4 to 0.7 of that. Only one of the 93 held nitrogen, and none was a boride or phosphide of an early transition metal.", "cautions": ["Some of these results are doubtful; see the notes after them."], "at_300_k_microohm_cm": 183.0, "at_other_broadenings_microohm_cm": {"0.05 eV": 196.0, "0.2 eV": 166.0, "0.4 eV": 156.0}, "notes_on_the_results": {"cautions": ["In this cell, the program found no broadening at which the conductivity is level at 300 K.", "Among the checked alloys that were calculated at 100 to 200 µΩ cm, one constant did as well as this method (22%), so a small difference from another such alloy may not be real."]}}, "density_of_states": {"method": "Our sums over the same levels, in r²SCAN without spin, by our plane-wave PAW DFT code, each broadened by exp(−x²/s²) with s = 0.15 eV, and counting both spins.", "known_error": "It wasn't checked against measurements. A measured Sommerfeld coefficient is larger than the bare one, by the electrons' coupling to vibrations and spins.", "at_the_fermi_level_per_ev_and_atom": 0.74}, "run_times": ["r²SCAN ground state and Kubo–Greenwood sums in our DFT code (99 atoms): 508 s on 16 vCPUs (AMD EPYC)."]}